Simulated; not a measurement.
{"formula": "LaRhH4", "space_group": "Immm", "property": "orbital make-up of the electronic states", "method": {"name": "r²SCAN, with Löwdin's projections of the states", "program": "our DFT code", "known_error": "In our tests on 61 crystals, our DFT code and VASP agreed within 0.05 eV on a centre and 1 point on a share nine times in ten, but another choice of orbitals often changes a share by 10 to 60% of itself, and typically moves a centre by 0.1 eV, or by 0.3 for an early metal's d and 0.7 for a metal's p."}, "notes": ["Our DFT code projects the states on free atoms' orbitals, made orthogonal by Löwdin's method, and our own script averages over energy, so counts and shares are approximate.", "A shell's centre is the mean energy of the middle 80% of its filled states, over all its element's atoms, and its marks are the means around their 10% and 90% points. Its count includes its share of the bonds, so a formally empty shell has one too.", "Energies are from the valence-band top, and states are counted down to −12 eV, or −17 for La 5d. A shell may have gaps between its marks, so its centre is a mean and needn't be a level. Weight in a distant band can pull a mark far out, and the centre too.", "The shares of the highest filled and the lowest empty state are means over any states that are degenerate with them. Those within 0.3 eV can differ, since a flatter band nearby can outweigh that state.", "The rest of the states lies in shells that aren't named, such as most elements' outer s, or in no orbital, as between the atoms. Most metals' empty p shells aren't projected on, so their neighbours' counts and shares take in part of that weight.", "The d shell of La is wide enough to take in part of the neighbours' states, so its weight in the filled states can be too high.", "The f shell of La is empty in the free atom, so its count is mixed in from other states, and its weight in the filled states depends much on the projection.", "r²SCAN puts the empty f levels of La too low, so their share of the lowest empty states can be too high."], "values": {"filled_shells": {"La 5d": {"electrons_per_atom": 1.7, "centre_eV": -2.91, "lower_mark_eV": -5.6, "upper_mark_eV": -1.0}, "La 4f": {"electrons_per_atom": 0.2, "centre_eV": -1.66, "lower_mark_eV": -4.2, "upper_mark_eV": -0.7}, "Rh 4d": {"electrons_per_atom": 8.3, "centre_eV": -1.73, "lower_mark_eV": -5.1, "upper_mark_eV": -0.7}, "H 1s": {"electrons_per_atom": 1.1, "centre_eV": -3.75, "lower_mark_eV": -5.8, "upper_mark_eV": -1.4}}, "shares_within_0.3_eV_of_the_valence_band_top_percent": {"Rh 4d": 72, "H 1s": 6, "La 5d": 6, "La 4f": 3, "the rest": 13}, "shares_within_0.3_eV_of_the_conduction_band_bottom_percent": {"La 5d": 59, "Rh 4d": 8, "La 4f": 4, "H 1s": 2, "the rest": 28}, "shares_of_the_highest_filled_state_percent": {"Rh 4d": 72, "H 1s": 6, "La 4f": 5, "the rest": 16}, "shares_of_the_lowest_empty_state_percent": {"La 5d": 63, "La 4f": 3, "Rh 4d": 2, "the rest": 31}}, "structure": {"cell": {"a": 4.13, "b": 4.635, "c": 6.894}, "sites": [["La", "2a", 0, 0, 0], ["Rh", "2c", 0.5, 0.5, 0], ["H", "8l", 0, 0.2575, 0.3336]], "relaxed_in": "r²SCAN", "starting_structure": "a calculated one from the Alexandria database"}, "ground_state": {"method": "r²SCAN", "program": "our DFT code", "energy_above_hull_meV_per_atom": 0, "magnetic_order": "none"}, "notes_on_the_results": {"notes": ["The remaining notes are on the crystal's structure and ground state.", "At its size, the gap in r²SCAN is typically 20 to 40% too narrow, by our tests, and can be under half the real one."]}, "run_times": {"this_property": ["Our DFT code, r²SCAN single point with density of states (6 atoms, 9×9×9 k-mesh, 16×16×16 k-mesh for the density of states): 12 s on 16 vCPUs (Intel Xeon)."]}}